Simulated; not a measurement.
{"formula": "Ag(BF4)2", "space_group": "C2/m", "property": "electric field gradients and quadrupole couplings", "method": {"name": "r²SCAN+rVV10", "program": "dft", "known_error": "In our tests on 74 crystals, none a known magnet or with a U, 83 quadrupole couplings lay typically 10% from the measured ones, but small ones can be far off, and in four salts with nearly degenerate d orbitals Fe's Mössbauer splittings were mostly 1.6 to 3 times too large."}, "notes": ["The gradients are for atoms at rest. Vzz is the tensor's principal value of largest size. A coupling is the size of eQVzz/h, for the isotope's tabulated quadrupole moment Q (Stone, IAEA, INDC(NDS)-0833, 2021). A site's number counts its element's sites in the structure's order.", "The gradients are those of the magnetic state, whose order, uneven filling of the orbitals or slight distortion can give a site a gradient or an asymmetry that the structure's symmetry forbids. Where it makes a site's atoms differ, the largest is given. An NQR line leaves out the hyperfine field of that order, which would split it.", "The remaining notes are on the crystal's structure and ground state.", "Without a U, the gap in r²SCAN+rVV10 of a compound with moments on an open d shell can be several times too narrow.", "r²SCAN+rVV10 can choose the wrong magnetic order, or give one to a crystal that really has none."], "structure": {"cell": {"a": 9.684, "b": 5.398, "c": 5.094, "beta": 109.8}, "sites": [["Ag", "2a", 0, 0, 0], ["B", "4i", 0.2007, 0, 0.6811], ["F", "4i", 0.1706, 0, 0.379], ["F", "4i", 0.3496, 0, 0.7976], ["F", "8j", 0.1333, 0.2069, 0.7497]], "relaxed_in": "r²SCAN+rVV10", "starting_structure": "a calculated one from the Alexandria database"}, "values": {"sites": {"Ag": {"Vzz_1e21_V_per_m2": 22.3, "asymmetry": 0.58}, "B": {"Vzz_1e21_V_per_m2": 0.79, "asymmetry": 0.7, "Vzz_axis": "towards a neighbouring F", "isotope": "11B", "quadrupole_coupling_size_MHz": 0.778, "highest_NQR_line_MHz": 0.42}, "F1": {"Vzz_1e21_V_per_m2": 18.5, "asymmetry": 0.3}, "F2": {"Vzz_1e21_V_per_m2": 14.8, "asymmetry": 0.04}, "F3": {"Vzz_1e21_V_per_m2": 13.4, "asymmetry": 0.42}}}, "ground_state": {"method": "r²SCAN+rVV10", "program": "dft", "energy_above_hull_meV_per_atom": 27, "magnetic_order": "antiferromagnetic"}, "notes_on_the_results": {"notes": ["By Löwdin's projections, B's p orbital along the axis of Vzz holds 0.51 electrons, and the two across it 0.52 each on average. These counts move charge from anions to cations, so they compare only between sites with like neighbours, and to about 0.03 electron. In our tests an imbalance of under 0.2 electron followed the gradient poorly."]}, "run_times": {"this_property": ["r²SCAN+rVV10 single point with electric field gradients (22 atoms, 162 k-points, spin-polarised): 28 s on 16 vCPUs (AMD EPYC).", "r²SCAN+rVV10 single point (22 atoms, 162 k-points, spin-polarised): 42 s on 16 vCPUs (AMD EPYC).", "Together these used 19 vCPU-minutes."]}}